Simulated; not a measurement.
{"step": "Pt(CH2CHCH2)2* → Pt(CH2CHCH2)* + CH2CHCH2*", "face": "PtSi(011)", "about": "Part of a network of reactions for the thermal atomic layer deposition of PtSi on itself. The slab was cut from the crystal at rev-vdW-DF2's lattice (a = 5.657, b = 3.626, c = 5.967 Å), and is 8.2 Å thick, with its lowest 50% of atoms held and Si outermost. In rev-vdW-DF2 it had the lowest surface energy of 37 endings of 9 low-index faces that aren't polar, each in its smallest cell, at chemical potentials midway between those of the film's equilibria with its two neighbouring solids. In rev-vdW-DF2's tests of this slab with Cl, CO and an adatom, a finer k-mesh than the energies' moved an energy of adsorption by up to 0.02 eV (1.4%), and more held layers by 0.11 eV (9.7%), where the percentages are of those energies' mean size.", "method": "Plane-wave PAW DFT in our DFT code. rev-vdW-DF2 made the structures and vibrations, from starts that learned potentials proposed, and r²SCAN+rVV10, optB88-vdW and RPBE are single points on those structures. optB88-vdW is close kin to rev-vdW-DF2, so their agreement shows little, and RPBE has no dispersion, so it binds large fragments too weakly. A star marks what is adsorbed. Each fragment is alone in its cell on a clean face, where a film that grows is crowded and rough. Energies are electronic, with no zero-point energy unless they say so. The slab is Pt48Si48, with its lowest 48 atoms held, in a cell of 1.58 nm² by 25 Å, with a dipole correction. Its k-mesh is 2×2 shifted for structures and 2×2 shifted for energies, which are extrapolated from a Gaussian smearing of 0.2 eV. Each energy had a search for lower electronic states. rev-vdW-DF2's also tested for a magnet, and the other methods have spin only where it found one. Wavenumbers are with the slab held still, so by the reduced mass the stretch of a bond to one of its atoms is too low, by up to about half where that atom is much the lighter. Reactants and products are each at their lowest found, and apart, from runs that aren't among those timed here. For a metal complex that any cycle doses, a whole silane, H2, O2, O3 and N2O, that is only among the forms in which it lands from the gas. Free molecules and solids were relaxed in rev-vdW-DF2 too, in cells and meshes of their own, and each method has one cutoff for them and the slab. Atoms count as bonded within 1.22 times the sum of their covalent radii plus 0.1 Å, and hollows of different stacking aren't told apart.", "search": "The learned potential PET-MAD began 32 scans, and refined the lowest, which it also tried at 24 other places. Another learned potential climbed from 32 copies of the lowest tops. DFT tried 3 of the lowest paths, and a lower one may exist. Moves between sites and conformers are taken to be faster than the step. One calculator jumped between all these structures, which is the likely cause of any warning on its trajectory's energy.", "known_errors": ["Against 15 barriers of small molecules on Ru, Rh, Ir and NiAl, derived from measurements (three are those of functionals that match molecular beams, one of them RPBE), the mean absolute error was 0.41 eV (46% of the mean size) in rev-vdW-DF2, 0.50 (55%) in r²SCAN+rVV10, 0.35 (39%) in optB88-vdW and 0.16 (18%) in RPBE. On average rev-vdW-DF2 put the 7 from the gas 0.56 eV (77%) too low, the 5 splittings on the surface 0.29 eV (31%) too low and the 3 recombinations 0.28 eV (22%) too high. In rev-vdW-DF2, 29 differences between them of over 0.2 eV (0.87 on average) were 58% off, and 86% had the right sign. So rev-vdW-DF2 missed our pass mark (0.2 eV and 25%, with differences under 50% off and 85% right in sign). RPBE met it. Trends between faces are barely tested. No measured case had a halogen, a precursor or a large ligand, or was on Mo or a silicide.", "In all 26 whole reactions that were checked against tabulated enthalpies (of metal halides, carbonyls and RuO₄), all four methods put the way from the gaseous precursor to the film too far uphill, by a mean 1.6 to 1.9 eV a molecule (47% to 57% of the mean size). Their spread doesn't show this error, and how it's shared among the steps is unknown.", "A random 162 steps were searched again on PET-MAD alone, about three times as hard and from another seed. In rev-vdW-DF2 its top was over 0.1 eV lower (about 14% of a typical barrier) in 24, and that much higher in 11. Only 10 of the lower ones were converged saddles that lead to the products, and those were at most 0.5 eV lower.", "As a test of the program alone, VASP made r²SCAN+rVV10 single points on the same structures for 1099 steps of smaller fragments without spin. Its barriers differed from our DFT code's by a mean 0.004 eV (0.6% of their mean size), and by at most 0.03."], "outcome": "The top is a saddle that was converged on DFT's forces, with a negative curvature along its mode. DFT relaxations from its two sides gave the structures before and after it. Those could stop at 0.05 eV/Å, so either may be a shelf and no true minimum.", "top_above_the_reactants_eV": {"rev-vdW-DF2": 0.56, "r²SCAN+rVV10": 0.57, "optB88-vdW": 0.51, "RPBE": 0.4, "range": "0.17 eV, 33% of their mean size (0.06 eV without RPBE)"}, "top_above_the_free_molecule_eV": {"rev-vdW-DF2": -3.32, "r²SCAN+rVV10": -3.88, "optB88-vdW": -3.42, "RPBE": -2.01, "range": "1.87 eV, 59% of their mean size (0.56 eV without RPBE)", "signs": "agree"}, "reaction_energy_eV": {"rev-vdW-DF2": -0.12, "r²SCAN+rVV10": -0.24, "optB88-vdW": 0.02, "RPBE": 0.0, "range": "0.26 eV, of values near zero (0.26 eV without RPBE)", "signs": "too near zero to tell"}, "rates": {"about": "By transition-state theory, at kT/h over the highest in free energy of the top and the two sides, with no tunnelling, diffusion or count of equivalent paths. Where two fragments meet, a constant is per site, and is to be multiplied by both coverages. The adsorbate's atoms vibrate harmonically on a rigid slab, with imaginary modes and those under 50 cm⁻¹ raised to that, which understates the entropy of what is loosely bound.", "°C": [200, 300, 400], "forward": {"rev-vdW-DF2_zero_point_change_to_the_top_eV": -0.04, "rev-vdW-DF2_prefactor_over_the_top_at_300_°C_per_s": "9.4e+12", "log10_rate_constant_per_s": {"rev-vdW-DF2": [7.4, 8.4, 9.1], "r²SCAN+rVV10": [7.2, 8.3, 9.0], "optB88-vdW": [7.9, 8.8, 9.5], "RPBE": [9.1, 9.9, 10.4], "range": [1.9, 1.6, 1.4], "range_without_RPBE": [0.7, 0.5, 0.5]}}, "backward": {"rev-vdW-DF2_zero_point_change_to_the_top_eV": 0.0, "rev-vdW-DF2_prefactor_over_the_top_at_300_°C_per_s": "1.6e+13", "log10_rate_constant_per_s": {"rev-vdW-DF2": [5.9, 7.2, 8.1], "r²SCAN+rVV10": [4.5, 6.0, 7.1], "optB88-vdW": [7.9, 8.9, 9.6], "RPBE": [8.9, 9.7, 10.3], "range": [4.4, 3.7, 3.2], "range_without_RPBE": [3.4, 2.9, 2.5]}}, "from_the_gas": {"about": "Of an ideal gas that is trapped at every collision, and then either leaves or takes this step, on 15 sites a nm².", "collisions_per_site_and_s_at_10_Pa": [4800.0, 4400.0, 4100.0], "log10_chance_per_collision": {"rev-vdW-DF2": [0.0, 0.0, 0.0], "r²SCAN+rVV10": [0.0, 0.0, 0.0], "optB88-vdW": [0.0, 0.0, 0.0], "RPBE": [0.0, 0.0, 0.0], "range": [0.0, 0.0, 0.0], "range_without_RPBE": [0.0, 0.0, 0.0]}}}, "in_rev-vdW-DF2": {"apart": {"Pt(CH2CHCH2)2*": "Pt to 2 Pt and 1 Si; C to 1 Si (×2)", "Pt(CH2CHCH2)*": "Pt to 4 Pt and 2 Si; C to 1 Si", "CH2CHCH2*": "C to 1 Si (×2); C to 1 Pt"}, "along_the_path": {"before": {"eV_against_the_top_on_the_structures_mesh": -0.49, "parting_Pt1–C15_Å": 2.21, "bonded": "Pt to 2 Pt and 1 Si; C to 1 Si (×2)"}, "top": {"eV_against_the_top_on_the_structures_mesh": 0.0, "parting_Pt1–C15_Å": 3.05, "bonded": "Pt to 2 Pt and 1 Si; C to 1 Si (×2)"}, "after": {"eV_against_the_top_on_the_structures_mesh": -0.14, "parting_Pt1–C15_Å": 4.57, "bonded": "Pt to 2 Pt and 1 Si; C to 1 Si (×2)"}}, "at_the_top": {"bonds_to_the_slab_Å": {"Pt1–Si(s)": [2.27], "Pt1–Pt(s)": [2.83, 2.89], "C7–Si(s)": [1.92], "C10–Si(s)": [1.93]}, "own_bonds_Å": {"Pt1–C2": 2.15, "Pt1–C5": 2.21, "C2–C5": 1.41, "C5–C7": 1.5, "C10–C13": 1.48, "C13–C15": 1.34}, "bader_charge_e": -1.53, "bader_charges_e": {"Pt1": -0.39, "C2": -0.1, "C5": -0.03, "C7": -0.61, "C10": -0.62, "C13": -0.02, "C15": -0.07}, "work_function_eV": {"clean": 5.07, "with_it": 4.41}, "d_band_centre_of_the_bonded_atoms_when_clean_eV": -3.4, "largest_move_of_a_slab_atom_Å": 0.14, "wavenumbers_cm-1": "87i 54 60 70 104 122 128 140 162 233 250 325 346 371 417 501 586 655 700 719 748 849 877 914 916 965 977 1018 1018 1092 1097 1163 1168 1225 1277 1356 1364 1388 1401 1469 1612 2910 2917 2973 2981 3003 3004 3020 3026 3096 3122", "structure_Å": "Pt1 0.00 0.00 1.44; C2 -0.72 -0.71 3.34; H3 -0.06 -1.50 3.71; H4 -0.88 0.14 4.02; C5 -1.71 -1.03 2.39; H6 -2.56 -0.35 2.30; C7 -1.95 -2.40 1.82; H8 -2.84 -2.85 2.31; H9 -1.10 -3.08 1.98; C10 3.35 -1.82 1.85; H11 2.35 -2.20 2.10; H12 4.10 -2.51 2.27; C13 3.55 -0.43 2.33; H14 4.53 0.02 2.13; C15 2.63 0.33 2.95; H16 2.83 1.37 3.21; H17 1.67 -0.08 3.27; Pt(s) -0.46 -1.18 -1.16; Pt(s) 1.08 1.25 -0.86; Si(s) -1.30 1.07 -0.08; Si(s) -2.37 -2.34 -0.05; Si(s) 3.61 -1.97 -0.05"}}, "run_times": ["a search for a fragment's poses with the learned potential PET-MAD (113 atoms): 1,345 s on 16 vCPUs (AMD EPYC).", "a search for a step's saddles with the learned potential PET-MAD (113 atoms): 1,325 s on 16 vCPUs (Intel Xeon).", "rev-vdW-DF2 search for a saddle and its ends in our DFT code, with the learned potential PET-MAD choosing the steps (113 atoms): 973 s on 16 vCPUs (AMD EPYC).", "rev-vdW-DF2 relaxation of a slab in our DFT code (96 atoms): 43 s on 16 vCPUs (AMD EPYC).", "rev-vdW-DF2 single point on a slab in our DFT code, with a search for lower electronic states, 3 runs (96 to 113 atoms): 25 to 1,115 s each on 16 vCPUs (AMD EPYC, Intel Xeon).", "r²SCAN+rVV10 single point on a slab in our DFT code, with a search for lower electronic states, 2 runs (96 to 113 atoms): 137 to 214 s each on 16 vCPUs (AMD EPYC).", "optB88-vdW single point on a slab in our DFT code, with a search for lower electronic states, 2 runs (96 to 113 atoms): 42 to 248 s each on 16 vCPUs (AMD EPYC, Intel Xeon).", "RPBE single point on a slab in our DFT code, with a search for lower electronic states, 2 runs (96 to 113 atoms): 25 to 31 s each on 16 vCPUs (AMD EPYC).", "searches for saddles and their ends with a learned potential, and not DFT (113 atoms): 27 s on one shared H100.", "rev-vdW-DF2 force constants of an adsorbate by finite differences in our DFT code, 3 runs (113 atoms): 1,063 to 1,438 s each on 16 vCPUs (AMD EPYC, Intel Xeon)."]}